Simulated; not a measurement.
{"formula": "CsRbTiO3", "space_group": "C2/c", "property": "band gap", "method": {"name": "HSE06, without phonons or spin–orbit coupling, but for the values that name the coupling", "program": "dft"}, "values": {"band_gap_eV": 5.38, "gap_type": "direct", "valence_top_at": "Γ", "conduction_bottom_at": "Γ", "least_direct_gap_eV": 5.38, "band_gap_with_spin_orbit_eV": 5.38}, "structure": {"cell": {"a": 6.567, "b": 12.661, "c": 5.633, "beta": 98.13}, "sites": [["Cs", "4e", 0, 0.2451, 0.25], ["Rb", "4e", 0, 0.588, 0.25], ["Ti", "4e", 0, 0.9557, 0.25], ["O", "4e", 0, 0.8154, 0.25], ["O", "8f", 0.1857, 0.023, 0.494]], "relaxed_in": "r²SCAN", "starting_structure": "a calculated one from the Alexandria database"}, "ground_state": {"method": "r²SCAN", "program": "dft", "energy_above_hull_meV_per_atom": 43, "band_gap_eV": 4.21, "magnetic_order": "none"}, "notes_on_the_results": {"notes": ["Spin–orbit coupling doesn't change the gap in r²SCAN on this structure, and so is taken not to change HSE06's."], "on_the_method": {"known_error": "In our tests on 35 oxides of early transition metals to which it gave over 4 eV, HSE06's gap was always wider than the measured one, mostly an edge of absorption, by 1.0 eV on average."}}, "run_times": {"this_property": ["HSE06 single point with band energies (12 atoms, 24 k-points, bands at 5 k-points): 25 s on 16 vCPUs (Intel Xeon).", "r²SCAN+SOC single point with band energies (12 atoms, 45 k-points, with a search for the band edges over many further k-points): 8 s on 16 vCPUs (AMD EPYC).", "Together these used 8.8 vCPU-minutes.", "Of these, the runs added for a study of the band edges with spin–orbit coupling (methods run: r²SCAN+SOC) used 2.1 vCPU-minutes.", "A calculation may also rest on runs that weren't added for it."]}}